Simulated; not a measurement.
{"formula": "Sc5CN4", "space_group": "I4/m", "property": "relaxed structure and formation energy", "method": {"name": "r²SCAN", "program": "dft", "known_error": "On compounds other than oxides and halides in our tests, it missed measured formation enthalpies by 0.06 eV per atom and volumes by 1.6% on average. Its competing phases and elements may have used any of our builds. Put on one zero, their energies agreed within 0.13 meV per atom in nine of ten, but about one magnetic run in fifty ended in another state."}, "notes": ["A learned potential took the relaxation's first steps, and DFT finished it. No distortion of lower symmetry was looked for, except any that an order of spins or orbitals brings, so the crystal may be unstable against one.", "The hull is built from a list of measured and predicted phases of these elements, in the same method. Most of those were relaxed by a learned potential and then loosely by DFT, which in a few left the potential's cell as it was.", "In our tests the cohesive energies of 22 transition metals missed by 0.4 eV per atom on average, and a compound carries its elements' errors in proportion.", "The states at the Fermi level are averaged over about 0.1 eV.", "A label such as Sc1 counts that element's sites, in the structure's order.", "The formation energy is relative to hcp Sc (ferromagnetic in r²SCAN, unlike the real metal; the moments lower that metal by about 40 meV per Sc atom), graphite and N₂ molecules.", "Our list of phases has no other structure of this formula, so none was compared."], "values": {"formation_energy_eV_per_atom": -1.763, "energy_above_hull_meV_per_atom": 100, "cohesive_energy_eV_per_atom": 6.45, "band_gap_eV": 0.0, "states_at_fermi_level_per_eV_per_atom": 0.28, "unenhanced_sommerfeld_coefficient_mJ_per_K2_per_mol_of_atoms": 0.66, "density_g_per_cm3": 4.17, "volume_Å3_per_atom": 11.65, "magnetic_order": "none", "dimensions_of_bonding": 3, "is_polar": false, "nearest_neighbours_Å": {"Sc–N": 2.23, "Sc–C": 2.25}, "neighbours": {"Sc1": "2 C at 2.25 Å, 4 N at 2.28 Å and 12 Sc (4 at 3.18 and 8 at 3.23 Å) [ScC₂N₄ octahedron]", "Sc2": "5 N at 2.23 to 2.29 Å, 1 C at 2.31 Å and 12 Sc (8 at 3.18, 2 at 3.23 and 2 at 3.27 Å) [ScN₅C octahedron]", "C": "6 Sc (2 at 2.25 and 4 at 2.31 Å)", "N": "6 Sc at 2.23 to 2.29 Å"}, "lowest_mixture_of_other_formulas": [{"formula": "ScN", "space_group": "Fm-3m", "share_of_atoms": 0.8, "formation_energy_eV_per_atom": -2.18, "structure_is_from": "the Materials Project"}, {"formula": "Sc15C19", "space_group": "P4/mnc", "share_of_atoms": 0.11, "formation_energy_eV_per_atom": -0.563, "structure_is_from": "the Materials Project"}, {"formula": "Sc4C3", "space_group": "I-43d", "share_of_atoms": 0.09, "formation_energy_eV_per_atom": -0.641, "structure_is_from": "the Materials Project"}], "energy_above_that_mixture_meV_per_atom": 100}, "structure": {"cell": {"a": 7.188, "c": 4.508}, "sites": [["Sc", "2a", 0, 0, 0], ["Sc", "8h", 0.1954, 0.3963, 0], ["C", "2b", 0, 0, 0.5], ["N", "8h", 0.0993, 0.6993, 0]], "relaxed_in": "r²SCAN", "before_relaxation": {"source": "a calculated one from the Alexandria database", "space_group": "I4/m", "cell": {"a": 7.207, "c": 4.538}, "sites": [["Sc", "2a", 0, 0, 0], ["Sc", "8h", 0.1958, 0.3967, 0], ["C", "2b", 0, 0, 0.5], ["N", "8h", 0.0996, 0.6988, 0]]}}, "notes_on_the_results": {"notes": ["Through its 2 C and 4 N, Sc1 shares edges with 12 Sc, and corners with 6 Sc (Sc–C/N–Sc 179 to 180°). Through its 1 C and 5 N, Sc2 shares edges with 12 Sc, and corners with 6 Sc (Sc–N/C–Sc 178 to 180°).", "No lower state came from starting with parallel or opposed spins."]}, "run_times": {"relaxation_and_ground_state": ["The learned potential PET-MAD, first guess at the structure, which DFT may not use (10 atoms): 13 s on 4 vCPUs (Intel Xeon).", "r²SCAN single point, 10 runs: from 7 s (10 atoms, 96 k-points, spin-polarised) to 2.1 min (20 atoms, 180 k-points, spin-polarised, light settings) on 4 vCPUs, summing to 4.9 min.", "r²SCAN relaxation, 2 runs (10 atoms): 15 s (768 k-points, 4 steps) and 20 s (320 k-points, 5 steps) on 4 vCPUs (AMD EPYC).", "r²SCAN single point with band energies (10 atoms, 384 k-points, bands at 282 k-points): 13 s on 4 vCPUs (AMD EPYC 9R45).", "Together these used 24 vCPU-minutes."]}}